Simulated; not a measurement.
{"formula": "Ba6La2Co4O15", "space_group": "Cc", "property": "magnetic ground state among collinear orders", "method": {"name": "r²SCAN+U (U = 2.3 eV on Co)", "program": "dft", "known_error": "On oxides and halides with a U in our tests, it told rightly whether a magnet has a net moment or is an antiferromagnet in 158 of 184, missed measured ordered moments by 0.3 μB on average, and gave an order to 10 of 11 that really have none. Its competing phases and elements may have used any of our builds. Put on one zero, their energies agreed within 0.13 meV per atom in nine of ten, but about one magnetic run in fifty ended in another state."}, "notes": ["The moments are spins alone, and a site's is that within a sphere whose radius is about 0.4 of its atom's shortest bond.", "A label such as Co1 counts that element's sites, in the structure's order.", "In our tests on oxides, the gap in r²SCAN with a U missed measured ones by 0.5 eV on average, and was about as often too wide as too narrow."], "caution": "Some of these results are doubtful; see the notes after them.", "structure": {"cell": {"a": 11.901, "b": 20.542, "c": 7.059, "beta": 90.99}, "sites": [["Ba", "4a", 0, 0.0014, 0], ["Ba", "4a", 0.005, 0.3329, 0.017], ["Ba", "4a", -0.0055, 0.1777, 0.3365], ["Ba", "4a", 0.2145, 0.2598, 0.6744], ["Ba", "4a", 0.2414, 0.4058, 0.3364], ["Ba", "4a", 0.2711, 0.0851, 0.8284], ["La", "4a", 0.0043, 0.4776, 0.6669], ["La", "4a", 0.2862, 0.2367, 0.1761], ["Co", "4a", 0.0025, 0.3344, 0.4808], ["Co", "4a", 0.0038, 0.1743, 0.8383], ["Co", "4a", 0.2376, 0.4116, 0.8421], ["Co", "4a", 0.2649, 0.084, 0.3301], ["O", "4a", 0.1213, 0.3784, 0.6651], ["O", "4a", 0.1233, 0.2929, 0.3259], ["O", "4a", 0.1274, 0.1867, 0.9884], ["O", "4a", 0.1495, 0.4679, 0.9726], ["O", "4a", 0.1588, 0.0293, 0.2382], ["O", "4a", 0.2255, 0.1565, 0.455], ["O", "4a", 0.2625, 0.3347, 0.991], ["O", "4a", 0.3671, 0.4358, 0.7335], ["O", "4a", 0.3759, 0.033, 0.4635], ["O", "4a", 0.3749, 0.1206, 0.16], ["O", "4a", 0.3732, 0.2956, 0.4607], ["O", "4a", 0.3843, 0.2037, 0.8489], ["O", "4a", 0.4936, 0.2506, 0.1663], ["O", "4a", 0.5061, 0.0825, 0.8326], ["O", "4a", 0.4784, 0.4037, 0.2292]], "relaxed_in": "r²SCAN+U (U = 2.3 eV on Co)", "starting_structure": "a calculated one from the Materials Project"}, "values": {"magnetic_order": "ferrimagnetic", "kind_of_order_is_decided_in_this_method": false, "net_moment_μB_per_formula_unit": 8.0, "magnetisation_T": 0.22, "site_moments_μB": {"Co1": -2.84, "Co2": 2.73, "Co3": 2.73, "Co4": 2.73, "O1": 0.06, "O2": -0.12, "O3": 0.24, "O4": 0.24, "O5": 0.25, "O6": 0.26, "O7": 0.17, "O8": 0.26, "O9": 0.15, "O10": 0.09, "O11": 0.17, "O12": -0.25, "O13": 0.08, "O14": -0.12, "O15": 0.26}, "list_of_orders": [{"order": "spins opposed in all of the Co1–Co3 pairs at 4.07 Å, all of the Co1–Co4 pairs at 4.14 Å, all of the Co1–Co2 pairs at 4.15 Å, all of the Co4–Co4 pairs at 4.94 Å and none of the Co2–Co4 pairs at 4.98 Å", "energy_meV_per_magnetic_atom": -69}, {"order": "the ground state's order (spins opposed in all of the Co1–Co3 pairs at 4.07 Å, all of the Co1–Co4 pairs at 4.14 Å, all of the Co1–Co2 pairs at 4.15 Å, none of the Co4–Co4 pairs at 4.94 Å and none of the Co2–Co4 pairs at 4.98 Å)", "energy_meV_per_magnetic_atom": -69}, {"order": "spins opposed in all of the Co1–Co3 pairs at 4.07 Å, all of the Co1–Co4 pairs at 4.14 Å, all of the Co1–Co2 pairs at 4.15 Å, all of the Co4–Co4 pairs at 4.94 Å and all of the Co2–Co4 pairs at 4.98 Å", "energy_meV_per_magnetic_atom": -68}, {"order": "parallel spins", "energy_meV_per_magnetic_atom": 0}]}, "ground_state": {"method": "r²SCAN+U", "program": "dft", "energy_above_hull_meV_per_atom": 0}, "notes_on_the_results": {"notes": ["By their coarse meshes of k-points, the list's energies can be several meV off.", "The magnetic order is undecided, since the lowest states are too close to rank with confidence. One of them has opposed spins and no net moment, and the values are for another. Spins are opposed in all of the Co1–Co3 pairs at 4.07 Å and in all of the Co1–Co4 pairs at 4.14 Å. The pairs that O bridges at over 140° are Co–O–Co at 4.07 Å (175°) and 4.14 Å (174 to 177°), all opposed.", "No state is clearly lower than this one, of those found from 84 collinear starts. The list's distances and energies, per Co, are from rougher runs with fewer k-points, on one structure close to the final one. With the two compared states relaxed and with the full k-points, this state lies 72 meV per Co below parallel spins. The list leaves out further states, from −68 up.", "The electrons with a U may settle in several states, and this is the lowest that a search found in this cell."]}}